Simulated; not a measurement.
{"property": "capture of carriers at a defect's level", "host": "silicon", "formula": "Si", "space_group": "Fd-3m", "defect": "In on a site of Si next to Te on a site of Si", "symbol": "In_Si–Te_Si", "level": "(+1/0)", "series": ["Capture at the levels of In_Si–Te_Si in silicon", "Capture at the (+1/0) level of In_Si in silicon, alone and with a neighbouring defect", "Capture at the (+1/0) level of Te_Si in silicon, alone and with a neighbouring defect"], "method": "Every value is calculated by DFT, and not measured, in our plane-wave PAW DFT code. Each is under its method's name: the screened hybrid HSE06; DD-r²SCAN, which is r²SCAN with a share of 1/ε∞ = 0.089 of unscreened exact exchange; the middle-range hybrid HISS; or plain r²SCAN, whose gap is too narrow. The cell has 216 sites, on r²SCAN's lattice, with a shifted 2×2×2 k-mesh and smooth cutoffs centred on 300 eV (HSE06 and HISS) and 360 eV (DD-r²SCAN and r²SCAN). Each charge's start came from a search of many sites, shapes and spins in r²SCAN and HSE06, on an earlier build. HSE06 relaxed those starts. To find two states that a downhill path joins, one charge's structure is then given the other charge and relaxed. Each method relaxed both states at those spins, and followed each along the line through the minima, with closed shells kept unpolarised. Lower electronic states were searched for at both minima's structures, and not at the other points. The points take a looser SCF tolerance than the default, which moved a test's energy by under 0.2 meV. Where the carrier leaves its orbital on the defect, the difference of the two curves is extended as a straight line. Levels have Kumagai and Oba's correction (Phys. Rev. B 89, 195205), and count from that method's own band edges. Cross-sections follow Alkauskas, Yan and Van de Walle (Phys. Rev. B 90, 075202), on each method's anharmonic curves. All take HSE06's electron–phonon coupling with the bands within 26 meV of the edge, uncorrected for the cell's charge, and a point charge's Sommerfeld factor at HSE06's harmonic mean mass. That analysis is by our own code. There is no spin–orbit coupling, dispersion term, vibrational entropy or narrowing of the gap by vibrations.", "lab_check": {"result": "This kind missed most of the marks that were set before it was compared with measurements. Only its levels passed. The figures are HSE06's, mostly for Si, Ge and GaN, and no gate oxide or silicon nitride was checked.", "levels": "Passed in HSE06 and DD-r²SCAN, and missed in the other two. 55 of 57 were found, and missed by 0.13 eV on average (10% of the gap), and by up to 0.67. DD-r²SCAN's missed by 0.13, HISS's by 0.18 and r²SCAN's by 0.28. Differences within a host missed by 0.14 eV, which is 90% of their mean size, though those over 0.2 eV had the right sign in 93% of pairs. The only three in oxides (Ga₂O₃ and ZnO) were all about 0.4 eV too shallow (34 to 71% of their depth). HSE06's gaps of GaN and AlN are 8% too narrow, and the other hybrids' 5 to 16% too wide. Oxides' gaps may be further off.", "relaxation_energies": "Missed. 20 were too large by 0.17 eV on average (53% of the measured mean), as an offset and not a factor, and the other hybrids' were larger still. In GaN about 0.07 eV of that comes from how the measured ones are defined. Changes within a host were good to 28%, and those over 0.1 eV had the right sign in 96% of pairs. Ten phonon energies were 37% too low, largely as they leave out the ions beyond the cell.", "light": "Missed. All 16 energies were too low, by 0.45 eV on average (17%; DD-r²SCAN's missed by 12% and HISS's by 11%) and by up to 1.3 in ZnO, though changes over 0.2 eV within a host all had the right sign. Ten widths in GaN were within 11% on average, but their order was unreliable.", "cross_sections": "Missed badly. 30 of 44 got a value. The 16 that release under three times their relaxation energy were off by a median factor of 10, and by up to 10⁵. The other 14 were off by a median factor of about 6,000, and by up to 10¹⁰ or more, nearly all too low, as were all 7 at attractive centres.", "barriers": "Missed. The cross-sections' own had a value for only 11, which missed by 0.02 eV on average, or as much as their size. Of the 16 classical barriers on the curves, 8 were under 0.1 eV, and the rest were 0.12 to 2.3 eV. So a high barrier or a small cross-section here doesn't show that the real capture is slow."}, "known_error": "A random sample, of 69 levels of 25 defects, was repeated in HSE06 in a cell about twice as large, at one k-point. In gaps over 2 eV the levels moved by 0.3% of the gap on average, the relaxation energies by 1.5% of their mean and the barriers by 5% of theirs. In narrower gaps those were 1.3%, 7% and 27%, the last mostly in a few cases. Cross-sections typically moved under twofold, but at worst by over 10⁵ (in Ge). By the later, fuller set of those repeats, about one in nine distances between the minima, and one in seven Huang–Rhys factors, moved by 10% or more. Searching 26 crossings in all coordinates changed their barriers by about 20% of their mean, and lowered 5 by over 0.1 eV. In a small cell, VASP's HSE06 repeated 172 sums of the two relaxation energies to 0.3% of their mean in the wider gaps, and to 0.5% in the narrower. In one more it ended in another electronic state, and was 55% higher. A barrier that rests on an extended curve is rough. Searching 61 defects again, with three times the random moves, found a lower state at 7 of their 183 stable charges (4%).", "definitions": "Q is the mass-weighted distance along the straight line from the higher charge's minimum (x = 0) to the lower's (x = 1). A charge's relaxation energy is its energy at the other's structure above its own minimum. Its phonon energy is from the cell's curvature along Q about that minimum, and its Huang–Rhys factor counts the phonons in its relaxation. A barrier on the curves is the least classical energy at which the two states meet, with the carrier at its band's edge. Tunnelling or a crossing off the line can make a real activation energy far lower, and a repulsive centre's field adds to it. Marcus's is (released − λ)²/4λ, for the mean relaxation energy λ, where the two are within twofold. A capture is inverted if it releases more than the final charge's relaxation energy. Light's energies are vertical ones, between the level and that band's edge. They're given where they lie in the gap and both charges keep the carrier on the defect, and don't show that it glows. A width is at half height, for a Gaussian. It takes one vibration along the line for all those in the cell, and so is narrower than they would give wherever soft and stiff ones both take part. A cross-section is for direct capture by many phonons alone, into one final structure, and is the coefficient over √(3kT/m), with the density-of-states mass. It leaves out capture through excited or hydrogen-like states, other vibrations, Auger capture and light, so a real one can be far larger. The carrier is taken to be in its band, though many oxides trap holes by themselves. A host's atom between the sites, with an empty site beside it, has sometimes just swung aside by about 1 Å, with its bonds whole. A small v is a vacancy.", "notes_with_values_in_HSE06_unless_they_name_another_method": ["Some of these results are doubtful; see the notes after them."], "band_gap_eV": {"HSE06": 1.14, "DD-r²SCAN": 1.15, "HISS": 1.42, "r²SCAN": 0.77}, "level_above_valence_band_eV": {"HSE06": 1.06, "DD-r²SCAN": 1.01, "HISS": 1.35, "r²SCAN": 0.72}, "distance_between_the_minima_u½Å": {"HSE06": 1.22, "DD-r²SCAN": 1.39, "HISS": 1.11, "r²SCAN": 1.08}, "longest_move_of_an_atom_Å": {"HSE06": 0.07, "DD-r²SCAN": 0.08, "HISS": 0.06, "r²SCAN": 0.06}, "states": [{"charge": 1, "net_spin_μB": 0, "structure_in_HSE06": "One Te lies on a 4-fold site of Si, with 3 Si at 2.58 Å and 1 In at 2.85 Å. One In lies 0.37 Å from a 4-fold site of Si, with 3 Si at 2.49 Å and 1 Te at 2.85 Å. Those two atoms are 2.85 Å apart.", "relaxation_energy_eV": {"HSE06": 0.04, "DD-r²SCAN": 0.04, "HISS": 0.04, "r²SCAN": 0.03}, "phonon_energy_meV": {"HSE06": 14, "DD-r²SCAN": 14, "HISS": 16, "r²SCAN": 14}, "Huang_Rhys_factor": {"HSE06": 2.5, "DD-r²SCAN": 3.2, "HISS": 2.3, "r²SCAN": 2.0}}, {"charge": 0, "net_spin_μB": 1, "structure_in_HSE06": "One Te lies on a 4-fold site of Si, with 3 Si at 2.61 Å and 1 In at 2.84 Å. One In lies 0.30 Å from a 4-fold site of Si, with 3 Si at 2.50 Å and 1 Te at 2.84 Å. Those two atoms are 2.84 Å apart.", "relaxation_energy_eV": {"HSE06": 0.03, "DD-r²SCAN": 0.03, "HISS": 0.03, "r²SCAN": 0.02}, "phonon_energy_meV": {"HSE06": 12, "DD-r²SCAN": 12, "HISS": 13, "r²SCAN": 12}, "Huang_Rhys_factor": {"HSE06": 2.1, "DD-r²SCAN": 2.7, "HISS": 2.0, "r²SCAN": 1.7}}], "electron_capture": {"reaction": "In_Si–Te_Si(+1) + e⁻ → In_Si–Te_Si(0)", "centre": "attractive", "energy_released_eV": {"HSE06": 0.07, "DD-r²SCAN": 0.14, "HISS": 0.07, "r²SCAN": 0.05}, "barrier_rests_on_an_extended_curve_in": "HSE06, DD-r²SCAN and HISS", "barrier_on_the_curves_eV": {"HSE06": 0.03, "DD-r²SCAN": 0.12, "HISS": 0.03, "r²SCAN": 0.02}, "Marcus's_barrier_eV": {"HSE06": 0.02, "DD-r²SCAN": 0.06, "HISS": 0.01, "r²SCAN": 0.01}, "emitted_light_eV": {"DD-r²SCAN": 0.11}, "its_width_at_0_K_eV": {"DD-r²SCAN": 0.04}, "absorbed_light_that_frees_the_carrier_eV": {"HSE06": 0.11, "DD-r²SCAN": 0.18, "HISS": 0.11, "r²SCAN": 0.08}, "doubts_on_the_cross_section": "A value over 1.3e-13 cm² passes what s-wave scattering allows at 300 K, so it only shows that the capture is very fast.", "direct_multiphonon_cross_section_at_300_K_cm²": {"HSE06": 3.5e-13, "DD-r²SCAN": 4.4e-14, "HISS": 3.2e-13, "r²SCAN": 4.7e-13}, "its_range_among_the_hybrids_in_decades": 0.9, "in_HSE06": {"coupling_eV_per_u½Å": 0.034, "coupling_taken_at": "In_Si–Te_Si(0)", "Sommerfeld_factor_at_300_K": 7.4, "coefficient_at_300_K_cm³_per_s": 7.3e-06, "cross_section_cm²": {"150 K": 4.3e-13, "450 K": 2.8e-13}, "its_activation_energy_near_300_K_eV": -0.01}}, "hole_capture": {"reaction": "In_Si–Te_Si(0) + h⁺ → In_Si–Te_Si(+1)", "centre": "neutral", "energy_released_eV": {"HSE06": 1.06, "DD-r²SCAN": 1.01, "HISS": 1.35, "r²SCAN": 0.72}, "barrier_rests_on_an_extended_curve_in": "HSE06, DD-r²SCAN, HISS and r²SCAN", "barrier_on_the_curves_eV": {"HSE06": "over 2.5", "DD-r²SCAN": "over 2.5", "HISS": "over 2.5", "r²SCAN": 1.89}, "Marcus's_barrier_eV": {"HSE06": "over 2.5", "DD-r²SCAN": "over 2.5", "HISS": "over 2.5", "r²SCAN": "over 2.5"}, "emitted_light_eV": {"HSE06": 1.03, "DD-r²SCAN": 0.97, "HISS": 1.31, "r²SCAN": 0.69}, "its_width_at_0_K_eV": {"HSE06": 0.06, "DD-r²SCAN": 0.06, "HISS": 0.06, "r²SCAN": 0.05}, "absorbed_light_that_frees_the_carrier_eV": {"HSE06": 1.09, "DD-r²SCAN": 1.04, "HISS": 1.37, "r²SCAN": 0.74}, "doubts_on_the_cross_section": "In HSE06 the capture releases over three times its relaxation energy, where one vibration gives far too little, and other routes usually take over.", "direct_multiphonon_cross_section_at_300_K_cm²": {"HSE06": "under 1e-24", "DD-r²SCAN": "under 1e-24", "HISS": "under 1e-24", "r²SCAN": "under 1e-24"}, "in_HSE06": {"coupling_eV_per_u½Å": 0.0025, "coupling_taken_at": "In_Si–Te_Si(0)", "Sommerfeld_factor_at_300_K": 1.0}}, "agreement_between_methods": {"the_level_lies": {"in the gap's upper half": "HSE06, DD-r²SCAN, HISS and r²SCAN"}, "the_lower_barrier_on_the_curves_is": {"the electron's": "HSE06, DD-r²SCAN, HISS and r²SCAN"}, "the_electron's_capture_is": {"inverted": "HSE06, DD-r²SCAN, HISS and r²SCAN"}, "the_hole's_capture_is": {"inverted": "HSE06, DD-r²SCAN, HISS and r²SCAN"}, "range_of_λ_among_the_hybrids_as_percent_of_its_mean": 24}, "atoms_in_HSE06": {"orbital_that_takes_the_carrier": "By Löwdin's projections at x = 0.5 and one k-point, which can make like atoms differ, it has 8% on Si4 (mostly p), 8% on Si6 (mostly p), 6% on Te1 (mostly s) and 6% on Si5 (mostly p), and 31% on the half of the atoms that is furthest from the defect.", "bonds_and_near_distances_that_change_most_Å_from_+1_to_0": ["Si4–Te1 2.580 → 2.607", "Si6–Te1 2.580 → 2.607", "Si5–Te1 2.580 → 2.607", "Si9–Si6 2.354 → 2.339", "Si7–Si4 2.354 → 2.339", "Si8–Si4 2.354 → 2.339"], "columns": "atom | place at x = 0, in Å from the defect's middle | move to x = 1, in Å | moments at x = 0 and 1, in μB", "nearest_atoms": ["Te1 | -0.82 0.82 0.82 | -0.04 0.04 0.04 | 0.00 0.04", "In1 | 0.82 -0.82 -0.82 | -0.04 0.04 0.04 | 0.00 0.01", "Si1 | 2.10 -2.10 0.90 | -0.01 0.01 0.00 | 0.00 0.00", "Si2 | 2.10 0.90 -2.10 | -0.01 0.00 0.01 | 0.00 0.00", "Si3 | -0.90 -2.10 -2.10 | 0.00 0.01 0.01 | 0.00 0.00", "Si4 | -2.27 -0.74 2.27 | -0.02 -0.04 0.02 | 0.00 0.07", "Si5 | -2.27 2.27 -0.74 | -0.02 0.02 -0.04 | 0.00 0.07", "Si6 | 0.74 2.27 2.27 | 0.04 0.02 0.02 | 0.00 0.07", "Si7 | -3.51 -2.01 0.72 | 0.00 -0.01 0.00 | 0.00 0.01", "Si8 | -0.72 -2.01 3.51 | 0.00 -0.01 0.00 | 0.00 0.01", "Si9 | 2.01 3.51 0.72 | 0.01 0.00 0.00 | 0.00 0.01"]}, "curves_in_HSE06": {"columns": "x | Q in u½Å | the cell's energy in eV above its own minimum, of In_Si–Te_Si(+1) | of In_Si–Te_Si(0). Brackets mark a point that the curve leaves out, as one charge's electrons are changing their state there or before it, and a dash one that wasn't obtained.", "points": ["-8.50 | -10.35 | 2.585 | –", "-6.21 | -7.56 | 1.394 | (1.509)", "-4.07 | -4.96 | 0.602 | (0.722)", "-1.99 | -2.43 | 0.143 | (0.238)", "0.00 | 0.00 | 0.000 | 0.025", "0.25 | 0.30 | 0.002 | 0.014", "0.50 | 0.61 | 0.009 | 0.006", "0.75 | 0.91 | 0.020 | 0.002", "1.00 | 1.22 | 0.035 | 0.000", "3.33 | 4.06 | 0.377 | 0.144", "5.72 | 6.96 | 1.071 | 0.613", "8.06 | 9.82 | 2.051 | 1.399", "10.58 | 12.89 | (3.411) | 2.590"]}, "host_crystal": {"primitive_cell_Å": ["0.0000 2.7221 -2.7221", "-2.7221 -2.7221 0.0000", "0.0000 2.7221 2.7221"], "supercell_matrix": [[-3, -6, -3], [-3, 0, 3], [-3, 0, -3]], "nearest_image_Å": 16.3, "means_over_directions_in_HSE06": {"optical_permittivity": 11.22, "static_permittivity": 11.2}, "masses_of_one_band_and_valley_in_HSE06": {"electron": {"density_of_states": 0.32, "harmonic_mean": 0.26}, "hole": {"density_of_states": 0.57, "harmonic_mean": 0.22}}}, "notes_on_the_results": {"notes_with_values_in_HSE06_unless_they_name_another_method": ["In HSE06, DD-r²SCAN, HISS and r²SCAN the carrier's orbital reaches across much of the cell, so its values may depend on the cell's size."]}, "run_times": ["HSE06 relaxation and search for lower electronic states in our DFT code, 3 runs (216 atoms): 28 to 37 s each on one H100.", "HSE06 in our DFT code: both charges' relaxations, the points of both curves, and the searches for lower electronic states (216 atoms): 287 s on one H100.", "HSE06 relaxation of the perfect supercell, and band edges in the primitive cell, in our DFT code (216 atoms): 23 s on one H200.", "HSE06 electron–phonon couplings with the band edges in our DFT code (216 atoms): 176 s on one H100.", "DD-r²SCAN in our DFT code: both charges' relaxations, the points of both curves, and the searches for lower electronic states (216 atoms): 466 s on one H100.", "DD-r²SCAN relaxation of the perfect supercell, and band edges in the primitive cell, in our DFT code (216 atoms): 19 s on one H200.", "HISS in our DFT code: both charges' relaxations, the points of both curves, and the searches for lower electronic states (216 atoms): 306 s on one H100.", "HISS relaxation of the perfect supercell, and band edges in the primitive cell, in our DFT code (216 atoms): 29 s on one H100.", "r²SCAN in our DFT code: both charges' relaxations, the points of both curves, and the searches for lower electronic states (216 atoms): 2,678 s on 32 vCPUs (AMD EPYC 9755).", "r²SCAN relaxation of the perfect supercell, and band edges in the primitive cell, in our DFT code (216 atoms): 34 s on 32 vCPUs (AMD EPYC)."]}